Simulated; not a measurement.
{"formula": "K3Ag2NiBr9", "space_group": "P2_1/m", "property": "magnetic ground state among collinear orders", "method": {"name": "r²SCAN+U+rVV10 (U = 2.4 eV on Ni)", "program": "dft", "known_error": "On oxides and halides with a U in our tests, it told rightly whether a magnet has a net moment or is an antiferromagnet in 158 of 184, missed measured ordered moments by 0.3 μB on average, and gave an order to 10 of 11 that really have none. Its competing phases and elements may have used any of our builds. Put on one zero, their energies agreed within 0.13 meV per atom in nine of ten, but about one magnetic run in fifty ended in another state."}, "notes": ["The moments are spins alone, and a site's is that within a sphere whose radius is about 0.4 of its atom's shortest bond.", "A label such as Ag2 counts that element's sites, in the structure's order.", "With a U, an order of the d orbitals can distort a crystal far more than it really does."], "caution": "Some of these results are doubtful; see the notes after them.", "values": {"magnetic_order": "antiferromagnetic", "kind_of_order_is_decided_in_this_method": true, "net_moment_μB_per_formula_unit": 0.0, "site_moments_μB": {"Ag2": [0.12, -0.12], "Ag1": [0.06, -0.06], "Ni": [1.52, -1.52], "Br5": [0.04, -0.04], "Br2": [0.06, -0.06]}}, "structure": {"cell": {"a": 9.186, "b": 7.299, "c": 12.728, "beta": 90.16}, "sites": [["K", "2e", 0.0076, 0.25, 0.2538], ["K", "2e", 0.3194, 0.25, 0.595], ["K", "2e", 0.6774, 0.25, 0.9062], ["Ag", "2e", 0.1758, 0.25, 0.9205], ["Ag", "2e", 0.8217, 0.25, 0.5785], ["Ni", "2e", 0.5015, 0.25, 0.2507], ["Br", "2a", 0, 0, 0], ["Br", "2c", 0, 0, 0.5], ["Br", "2e", 0.3038, 0.25, 0.1188], ["Br", "2e", 0.7023, 0.25, 0.3807], ["Br", "2e", 0.995, 0.25, 0.7498], ["Br", "4f", 0.3658, 0.5045, 0.8574], ["Br", "4f", 0.3702, 0.0058, 0.3594]], "relaxed_in": "r²SCAN+U+rVV10 (U = 2.4 eV on Ni)", "starting_structure": "a calculated one from the Alexandria database"}, "ground_state": {"method": "r²SCAN+U+rVV10", "program": "dft", "energy_above_hull_meV_per_atom": 46}, "notes_on_the_results": {"notes": ["By their coarse meshes of k-points, the list's energies can be several meV off.", "The runs in the list of orders had another structure, spin state or filling of the orbitals than the ground state, so their energies don't measure the coupling of its spins.", "The crystal's relaxation began in space group P-3m1 with 15 atoms in the primitive cell, and didn't keep that symmetry.", "Spins are parallel out to 7.32 Å, and opposed in all of the Ni–Ni pairs at 7.35 Å and in none at 9.19 Å. The spins form (001) layers 6.4 Å apart, two up and two down. With its spins parallel, the net moment is 1.35 μB per formula unit, which counts the spin outside the spheres too.", "This is the lowest state found from 20 collinear starts. The list's distances and energies, per Ni, are from rougher runs with fewer k-points, on one structure from earlier in the search, far from the final one. With the two compared states relaxed and with the full k-points, this state lies 26 meV per Ni below parallel spins. The list leaves out further states, from +24 up.", "Parallel spins gain 81 meV per Ni on leaving the crystal's symmetry, under which the electrons share a degenerate level's orbitals equally. That comes from filling some of those orbitals rather than others, together with the distortion, and mostly from the filling if the atoms hardly move. The comparison of the orders allows for it.", "The electrons with a U may settle in several states, and this is the lowest that a search found in this cell. The orbitals with a U have less symmetry than the starting structure, and the atoms were free to follow.", "The ground state's Fermi level lies about 0.7 eV below a gap of about 1.2 eV, with 8 holes between them for every 60 atoms.", "The crystal comes out as a metal with its U, which suits insulators: a U favours moments, and an order of charges or orbitals that would open a gap can be missed."]}}